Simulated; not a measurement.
{"formula": "In(IO3)3", "space_group": "R-3", "property": "quasiparticle band gap", "method": {"name": "G₀W₀ from r²SCAN, without phonons or spin–orbit coupling, but for the values that name the coupling", "program": "dft", "known_error": "In our tests on 25 oxides such as SnO₂, CaO and LaAlO₃, G₀W₀ from r²SCAN missed 12 measured band gaps by 0.4 eV on average, either way, and lay 0.3 above 13 edges of absorption."}, "notes": ["For the gap with spin–orbit coupling, each band edge is moved as the coupling moves it in r²SCAN.", "Excitons absorb light below this gap: by some tens of meV in a covalent semiconductor, by up to several tenths of an eV in an oxide, and by 1 to 4 eV where molecular ions or separate groups, such as NO₂⁻ or VO₄³⁻, hold them.", "The DFT code gives the quasiparticle levels, and our own scripts extrapolate them in plane waves and k-points and interpolate them onto a denser mesh of k-points.", "Coordinates of k are in the reciprocal axes of the conventional cell."], "structure": {"cell": {"a": 9.715, "c": 14.076}, "sites": [["In", "6c", 0, 0, 0.1766], ["I", "18f", 0.0049, 0.2971, 0.5822], ["O", "18f", 0.0311, 0.1862, 0.2728], ["O", "18f", 0.0301, 0.7547, 0.5432], ["O", "18f", 0.0454, 0.201, 0.9086]], "relaxed_in": "r²SCAN+rVV10", "starting_structure": "a measured one from the Crystallography Open Database"}, "values": {"band_gap_eV": 5.18, "gap_type": "indirect, but nearly direct", "valence_top_at": "zone-boundary point k = (0, 0.5, 1)", "conduction_bottom_at": "zone-boundary point k = (0, 0, 1.5)", "least_direct_gap_eV": 5.26, "least_direct_gap_at": "zone-boundary point k = (0, 0, 1.5)", "numerical_error_eV": 0.08, "quasiparticle_weight_at_valence_top": 0.76, "quasiparticle_weight_at_conduction_bottom": 0.82, "gap_between_the_same_states_in_r²SCAN_eV": 3.59, "gap_between_the_same_states_with_bare_exchange_eV": 12.0, "band_gap_with_spin_orbit_eV": 5.15, "gap_type_with_spin_orbit": "indirect", "least_direct_gap_with_spin_orbit_eV": 5.23}, "ground_state": {"method": "r²SCAN+rVV10", "program": "dft", "energy_above_hull_meV_per_atom": 0, "band_gap_eV": 3.54, "band_gap_with_spin_orbit_eV": 3.51, "magnetic_order": "none"}, "notes_on_the_results": {"notes": ["G₀W₀ starts from r²SCAN without rVV10, whose gap on this structure is 3.57 eV.", "On 16 k-points, with the screening and the empty bands cut off at 100 eV, G₀W₀'s gap is an unconverged 4.85 eV. Extrapolating the mesh, from 8 and 16 points, changes that by 0.00 eV. Extrapolating the basis, by runs with harder PAW files and cutoffs of up to 260 eV on a coarser mesh, and by a remainder that is fitted to higher cutoffs in small cells, changes it by +0.34 eV. The numerical error is about ±0.08 eV, mostly from the basis."]}, "run_times": {"this_property": ["G₀W₀@r²SCAN quasiparticle energies with their ground state, 3 runs (26 atoms): from 18 s (2 k-points, 1,972 bands, 165 eV screening cutoff) to 43 s (16 k-points, 989 bands, 100 eV screening cutoff) on 16 vCPUs, summing to 82 s.", "G₀W₀@r²SCAN quasiparticle energies with their ground state, 2 runs (26 atoms, 2 k-points): 14 s (989 bands, 100 eV screening cutoff) and 30 s (1,063 bands, 105 eV screening cutoff) on 4 vCPUs (AMD EPYC).", "G₀W₀@r²SCAN quasiparticle energies with their ground state (26 atoms, 2 k-points, 3,777 bands, 260 eV screening cutoff): 61 s on 60 vCPUs (Intel Xeon).", "r²SCAN+rVV10 single point with band energies, 2 runs (26 atoms, 32 k-points, bands at 2 k-points): 11 to 12 s each on 4 vCPUs (AMD EPYC).", "r²SCAN single point (26 atoms, 32 k-points): 14 s on 4 vCPUs (AMD EPYC).", "r²SCAN single point (26 atoms, 108 k-points): 12 s on 16 vCPUs (AMD EPYC).", "r²SCAN single point with band energies, 2 runs (26 atoms, 32 k-points): 8 s (bands at 18 k-points) and 12 s (bands at 48 k-points) on 16 vCPUs (AMD EPYC).", "r²SCAN+SOC single point with band energies (26 atoms, 32 k-points, with a search for the band edges over many further k-points): 48 s on 16 vCPUs (Intel Xeon).", "r²SCAN single point with band energies (26 atoms, 32 k-points, bands at 2 k-points): 10 s on 4 vCPUs (AMD EPYC).", "Together these used 1.8 vCPU-hours."]}}